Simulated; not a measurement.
{"formula": "CeZnB5O10", "space_group": "P2_1/c", "property": "band gap", "method": {"name": "HSE06, without phonons or spin–orbit coupling", "program": "dft", "known_error": "We have no test on such magnets, and in our tests on 44 magnetic insulators of 3d metals HSE06 missed the measured gap by 0.7 eV on average."}, "notes": ["Coordinates of k are in the reciprocal axes of the conventional cell.", "The remaining notes are on the crystal's structure and ground state.", "r²SCAN+U can choose the wrong magnetic order, or give one to a crystal that really has none."], "caution": "The crystal's structure or ground state is in some doubt; see the notes after the results.", "values": {"band_gap_eV": 4.7, "gap_type": "direct", "valence_top_at": "zone-boundary point k = (0.5, 0, 0)", "conduction_bottom_at": "zone-boundary point k = (0.5, 0, 0)", "least_direct_gap_eV": 4.7, "sizes_of_the_largest_moments_within_atomic_spheres_μB": {"Ce": 0.94}}, "structure": {"cell": {"a": 8.764, "b": 7.61, "c": 12.615, "beta": 131.31}, "sites": [["Ce", "4e", 0.0538, 0.1847, 0.2371], ["Zn", "4e", 0.4872, 0.5874, 0.8779], ["B", "4e", 0.095, 0.6728, 0.6097], ["B", "4e", 0.156, 0.5961, 0.0049], ["B", "4e", 0.2694, 0.0337, 0.0522], ["B", "4e", 0.3543, 0.5821, 0.2661], ["B", "4e", 0.4876, 0.1852, 0.9155], ["O", "4e", 0.0292, 0.7219, 0.9895], ["O", "4e", 0.0851, 0.1073, 0.9151], ["O", "4e", 0.118, 0.5411, 0.8882], ["O", "4e", 0.2125, 0.718, 0.2387], ["O", "4e", 0.23, 0.5237, 0.6443], ["O", "4e", 0.3188, 0.6258, 0.5089], ["O", "4e", 0.3203, 0.5374, 0.1365], ["O", "4e", 0.3259, 0.0818, 0.8122], ["O", "4e", 0.4365, 0.1529, 0.4324], ["O", "4e", 0.4413, 0.1536, 0.1281]], "relaxed_in": "r²SCAN+U (U = 1 eV on Ce)", "starting_structure": "a measured one from the Crystallography Open Database"}, "ground_state": {"method": "r²SCAN+U", "program": "dft", "energy_above_hull_meV_per_atom": 0, "band_gap_eV": 1.95, "magnetic_order": "ferromagnetic", "kind_of_order_is_decided_in_this_method": false}, "notes_on_the_results": {"notes": ["Both edges belong to the majority spin.", "The valence bands are as high at Γ, to within 0.01 eV.", "The remaining notes are on the crystal's structure and ground state.", "The magnetic order is undecided, since the lowest states are too close to rank with confidence."]}, "run_times": {"this_property": ["HSE06 single point with band energies, with its SCF unconverged (68 atoms, 12 k-points, bands at 7 k-points, spin-polarised): 7.1 min on 32 vCPUs (AMD EPYC).", "HSE06 single point with band energies (68 atoms, 12 k-points, bands at 7 k-points, spin-polarised): 61 min on 32 vCPUs (AMD EPYC).", "Together these used 36 vCPU-hours."]}}